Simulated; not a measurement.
{"formula": "La3AgSiS7", "space_group": "P6_3", "property": "point defect", "of": {"defect": "Si vacancy"}, "method": {"name": "HSE06 supercell at one k-point, with the atoms held where r²SCAN left them after a search in PBEsol, and corrected for its size", "program": "VASP 6.6.1, with our DFT code for the band gap and the permittivities, and pydefect 0.10.1 for the correction"}, "notes": ["Charges from +2 to −4 were calculated, in a supercell of 48 atoms whose images lie 10.5 Å apart. There, at one mean-value k-point, away from Γ, VASP relaxed 46 defect structures with PBEsol, and then, with r²SCAN, the best at each charge that the defect held. A relaxation stops, often at its first step in the second functional, once it is predicted to gain under 4 meV more in the first or 8 meV in the second, and that gain is counted. One that runs out of steps may have up to 50 meV left. The size correction (after Kumagai and Oba) uses a static permittivity of 14.9 to 15.6 by axis.", "At a charge of −2 or above, the vacancy's holes can bond the anions around it in many ways. So further starting structures brought those anions together, or moved one towards the empty site. The most promising new structures, if any, were also relaxed in r²SCAN, and count where it finds them clearly lower. A still lower one isn't ruled out. Much of the conduction-band bottom lies on La, whose 4f levels r²SCAN misplaces, so the defect's levels are less sure than usual.", "The remaining notes are on the crystal's structure and ground state.", "r²SCAN puts Cu's and Ag's filled d levels too high, so such a compound's gap is typically 0.6 to 1.1 eV too narrow, and can close."], "caution": "Some of these results are doubtful; see the notes after them.", "values": {"host_band_gap_eV": 2.8, "stable_charges": null, "transition_levels": [{"charges": "+2/0", "above_valence_band_eV": null, "below_conduction_band_eV": null}, {"charges": "0/-2", "above_valence_band_eV": null, "below_conduction_band_eV": null}, {"charges": "-2/-4", "above_valence_band_eV": 2.14, "below_conduction_band_eV": 0.66}]}, "structure": {"cell": {"a": 10.497, "c": 5.817}, "sites": [["Ag", "2a", 0, 0, 0], ["La", "6c", 0.121, 0.3596, 0.0363], ["Si", "2b", "1/3", "2/3", 0.6251], ["S", "2b", "1/3", "2/3", 0.2638], ["S", "6c", 0.0868, 0.2637, 0.5243], ["S", "6c", 0.1194, 0.5935, 0.7659]], "relaxed_in": "r²SCAN", "starting_structure": "a measured one from the Crystallography Open Database"}, "ground_state": {"method": "r²SCAN", "program": "our DFT code", "energy_above_hull_meV_per_atom": 0, "magnetic_order": "none"}, "notes_on_the_results": {"notes": ["VASP then ran HSE06 on seven of the defect's structures and on the perfect cell, with the atoms held. Those are the states that were stable in r²SCAN or might become so, and the hybrid hasn't tested any other charge. The valence-band top is the perfect cell's highest level, moved by r²SCAN's step from its k-point to the true top, and the gap of 2.8 eV is HSE06's by our DFT code.", "As the Fermi level rises through the gap, the defect's charge seems to go from +2 to 0, then −2, then −4. (+2/0) isn't settled, and came out 1.22 eV above the valence-band top and 1.58 eV below the conduction-band bottom. It takes more than one electron at once, but there the charge +1 lies 0.08 eV higher, so near that a negative U isn't shown. (0/−2) isn't settled: at a charge of −1, its hole might trap itself in so polar a crystal, and no distortion that would trap it was calculated. Whatever that state's energy, the charges 0 and −2 cross 1.57 eV above the valence-band top and 1.23 eV below the conduction-band bottom. The charge of 0 may not be stable at all, since the state at a charge of −1 may lie lower. (−2/−4) lies 2.14 eV above the valence-band top and 0.66 eV below the conduction-band bottom. It takes more than one electron at once (negative U), and there the charge −3 lies 0.66 eV higher.", "Counting from the valence-band top, the study from r²SCAN's energies, in the same gap, has (+2/+1) at 1.16 eV; (+1/0) at 1.18 eV; (0/−2) unsettled at 1.47 eV; (−2/−4) at 2.02 eV.", "At a charge of −4, its 4 nearest S (at first 2.10 to 2.14 Å away) move about 0.25 Å outwards. At a charge of −2, one S atom nearby moves 1.4 Å, and then has 1 S at 2.08 Å. At a charge of 0, one S atom nearby moves 1.8 Å, into the empty site, and then has 2 S at 2.06 Å. At a charge of +2, one S atom nearby moves 2.1 Å, into the empty site, and then has 3 S at 2.03 to 2.09 Å.", "At a charge of +2 it has in effect become S on Si's site beside a vacancy of S. No barrier to that change was calculated, so a plain vacancy may persist, with other levels. Only the nearest neighbours are listed, so longer bonds may be left out.", "HSE06 often makes so wide a gap too narrow, by a few tenths of an eV or, in the widest, by over 2 eV, so levels may lie further from one edge or both than is given, and one just inside the true gap may be missed."], "on_the_method": {"known_error": "This sort of defect wasn't checked systematically, but donors' levels deeper than 0.1 eV were 0.3 eV from measured ones on average, and anion vacancies' 0.5 eV."}}, "run_times": {"this_property": ["Our DFT code, r²SCAN single point (24 atoms, 36 k-points): 22 s on 4 vCPUs (AMD EPYC).", "Our DFT code, HSE06 single point with band energies (24 atoms, 36 k-points, bands at 2 k-points): 3.0 min on 32 vCPUs (AMD EPYC).", "Our DFT code, r²SCAN single point with band energies (24 atoms, 45 k-points, bands at 4 k-points): 31 s on 4 vCPUs (AMD EPYC).", "Our DFT code, r²SCAN DFPT Γ-point phonons, permittivity and Born charges with their ground state (24 atoms, 45 k-points, further k-points of its own for the field's response): 2.6 min on 16 vCPUs (AMD EPYC).", "pydefect, finite-size charge corrections, 57 runs: 2 to 4 s each on 4 vCPUs, summing to 2.4 min.", "Its runs, timed or not, include those on the perfect crystal, and the semilocal search for the defect's structures."]}}